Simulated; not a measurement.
{"formula": "Ti6CBi", "space_group": "R-3m", "property": "electric field gradients and quadrupole couplings", "method": {"name": "r²SCAN", "program": "dft", "known_error": "In our tests on 74 crystals, 83 quadrupole couplings of various elements lay typically 10% from the measured ones, and within 25% four times in five, though small ones can be far off."}, "notes": ["The gradients are for atoms at rest. Vzz is the tensor's principal value of largest size. A coupling is the size of eQVzz/h, for the isotope's tabulated quadrupole moment Q (Stone, IAEA, INDC(NDS)-0833, 2021, and for Bi arXiv:2503.19488). The gradients are calculated with harder PAW data than usual, which can change the gradients at elements other than Bi by about a tenth.", "Spin–orbit coupling is left out, which can move the gradients at and beside Bi. In our tests it moved some heavy elements' by next to nothing, and Bi's in Bi₂Se₃ by over half."], "caution": "Some of these results are doubtful; see the notes after them.", "structure": {"cell": {"a": 8.172, "c": 6.972}, "sites": [["Ti", "18h", 0.1284, 0.8716, 0.1461], ["C", "3a", 0, 0, 0], ["Bi", "3b", 0, 0, 0.5]], "relaxed_in": "r²SCAN", "starting_structure": "a calculated one from the Alexandria database"}, "values": {"sites": {"Ti": {"Vzz_1e21_V_per_m2": -5.39, "asymmetry": 0.9, "isotope": "49Ti", "quadrupole_coupling_size_MHz": 32.2, "highest_NQR_line_MHz": 6.3}, "C": {"Vzz_1e21_V_per_m2": 0.96, "asymmetry": 0.0}, "Bi": {"Vzz_1e21_V_per_m2": 22.0, "asymmetry": 0.0, "Vzz_axis": "along c", "isotope": "209Bi", "quadrupole_coupling_size_MHz": 224, "highest_NQR_line_MHz": 37.4}}}, "ground_state": {"method": "r²SCAN", "program": "dft", "energy_above_hull_meV_per_atom": 54, "magnetic_order": "none"}, "notes_on_the_results": {"notes": ["By Löwdin's projections, Bi's p orbital along the axis of Vzz holds 1.26 electrons, and the two across it 1.31 each on average. These counts move charge from anions to cations, so they compare only between sites with like neighbours, and to about 0.03 electron. In our tests an imbalance of under 0.2 electron followed the gradient poorly.", "At Ti and C, a coarser mesh of k-points may change the gradient by up to a quarter, or by 0.04 × 10²¹ V/m² where it is small.", "Where the asymmetry is near 1, Vzz's sign and axis say little."]}, "run_times": {"this_property": ["r²SCAN single point with electric field gradients (8 atoms, 2,800 k-points, 800 eV cutoff): 27 s on 16 vCPUs (AMD EPYC).", "r²SCAN single point with electric field gradients (8 atoms, 1,408 k-points, 800 eV cutoff): 50 s on 4 vCPUs (AMD EPYC).", "r²SCAN single point (8 atoms, 800 k-points): 20 s on 4 vCPUs (AMD EPYC).", "Together these used 12 vCPU-minutes."]}}